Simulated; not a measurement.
{"formula": "RbF", "space_group": "Fm-3m", "property": "sound speeds, the Debye temperature, and rough estimates of the thermal conductivity", "method": {"name": "Christoffel's equation for sound, starting from the crystal as relaxed in MS2", "program": "VASP 6.6.1", "run_in": "MS2", "by_quantity": ["Debye temperature, longitudinal speed of sound, transverse speed of sound: MS2, from the elastic constants"], "in_general": "The elastic constants, from strained cells in the ground state's own method, give the speeds and the Debye temperature. Cahill's model gives the conductivity of a glass, and Slack's formula a rough one for the crystal, with no scattering calculated and the anharmonicity guessed from Poisson's ratio. In our test on 51 measured crystals, with r²SCAN's elastic constants, Slack's was typically off by a factor of 2.6, either way. The ground state's own program gives the stresses. Our own scripts fit the elastic constants to them, and apply the published formulas."}, "structure": {"cell": {"a": 5.627}, "sites": [["Rb", "4a", 0, 0, 0], ["F", "4b", 0.5, 0.5, 0.5]], "relaxed_in": "MS2", "starting_structure": "a measured one from the Crystallography Open Database"}, "values": {"longitudinal_sound_speed_of_a_polycrystal_in_km/s": 3.52, "shear_sound_speed_of_a_polycrystal_in_km/s": 1.93, "Debye_mean_of_the_sound_speeds_in_km/s": 2.12, "highest_sound_speed_in_any_direction_in_km/s": 3.93, "lowest_sound_speed_in_any_direction_in_km/s": 1.64, "acoustic_impedance_of_a_polycrystal_in_MRayl": 13.7, "Debye_temperature_from_the_elastic_constants_in_K": 225, "least_lattice_thermal_conductivity_at_300_K_by_Cahill's_model_in_W/(m_K)": 0.5, "lattice_thermal_conductivity_at_300_K_by_Slack's_formula_in_W/(m_K)": 3.9}, "notes_on_the_results": {"notes": ["Sound, from the elastic constants by VASP's MS2: in a polycrystal 3.52 km/s lengthwise and 1.93 in shear, from a bulk modulus of 28.9 GPa, a shear modulus of 14.6 GPa and a density of 3.89 g/cm³. Its acoustic impedance is 13.7 MRayl.", "The three waves' speeds in km/s are 3.93, 1.64 and 1.64 along a. Over all directions they range from 1.64 to 3.93.", "Debye temperature: 225 K, from a mean speed of 2.12 km/s, which is over the single crystal's directions and weights the slowest waves most.", "Cahill's model gives 0.50 W/(m K) at 300 K for the conductivity that its lattice would have as a glass, which is roughly the least that it could have.", "Slack's formula gives 3.9 W/(m K) at 300 K, for 2 atoms in the primitive cell and a Grüneisen parameter of 1.68, which is only guessed from Poisson's ratio, 0.28. No scattering of phonons was calculated."]}, "run_times": {"this_calculation": ["The learned potential PET-OMat, finite-difference Hessian to precondition DFT's relaxation, 2 runs (2 atoms): 1 s each on 4 vCPUs (AMD EPYC).", "VASP, MS2 relaxation in a fixed cell for the elastic constants, 2 runs (2 atoms, 432 k-points, 1 step): 24 to 26 s each on 4 vCPUs (Intel Xeon).", "Together these used 3.5 vCPU-minutes."]}}